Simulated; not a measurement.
{"formula": "LaYCu2O2S2", "space_group": "P4mm", "property": "Bader charges", "method": {"name": "r²SCAN, with Bader's analysis of the density", "program": "our DFT code", "known_error": "In our tests on over 100 crystals, our DFT code's and VASP's mean charges of an element differed by 0.01 e in the median, and by about 0.3 e at most, in perchlorates, where our DFT code's match a calculation with all the electrons."}, "notes": ["A Bader charge is not an oxidation state: in a salt it's usually smaller, and in an alloy it also counts how the atoms share the space.", "Our own script averages the atoms' charges, and gives any maximum of the density on a bond between two like atoms of a non-metal or metalloid to those atoms.", "The remaining notes are on the crystal's structure and ground state.", "r²SCAN binds monovalent Cu in oxides too weakly against divalent Cu and the metal, by about 0.1 eV for each Cu atom in our test against measurement. So it makes Cu₂O unstable against CuO and Cu, though the real one is stable.", "r²SCAN puts Cu's and Ag's filled d levels too high, so such a compound's gap is typically 0.6 to 1.1 eV too narrow, and can close."], "values": {"mean_charges_e": {"La": 2.03, "Y": 2.17, "Cu": 0.43, "O": -1.37, "S": -1.16}, "mean_basin_volumes_Å3": {"La": 18.6, "Y": 13.6, "Cu": 12.6, "O": 12.6, "S": 22.8}}, "structure": {"cell": {"a": 3.898, "c": 8.435}, "sites": [["La", "1a", 0, 0, 0], ["Y", "1b", 0.5, 0.5, 0.285], ["Cu", "2c", 0.5, 0, 0.6387], ["O", "2c", 0.5, 0, 0.1568], ["S", "1a", 0, 0, 0.4778], ["S", "1b", 0.5, 0.5, 0.8089]], "relaxed_in": "r²SCAN", "starting_structure": "a calculated one from the Open Quantum Materials Database"}, "ground_state": {"method": "r²SCAN", "program": "our DFT code", "energy_above_hull_meV_per_atom": 29, "magnetic_order": "none"}, "run_times": {"this_property": ["Our DFT code, r²SCAN single point with Bader charges (8 atoms, 294 k-points): 11 s on 4 vCPUs (AMD EPYC)."]}}